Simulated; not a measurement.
{"formula": "Nb2O5", "space_group": "C2/m", "property": "orbital make-up of the electronic states", "method": {"name": "r²SCAN, with Löwdin's projections of the states", "program": "our DFT code", "known_error": "In our tests on 61 crystals, our DFT code and VASP agreed within 0.05 eV on a centre and 1 point on a share nine times in ten, but another choice of orbitals often changes a share by 10 to 60% of itself, and typically moves a centre by 0.1 eV, or by 0.3 for an early metal's d and 0.7 for a metal's p."}, "notes": ["Our DFT code projects the states on free atoms' orbitals, made orthogonal by Löwdin's method, and our own script averages over energy, so counts and shares are approximate.", "A shell's centre is the mean energy of the middle 80% of its filled states, over all its element's atoms, and its marks are the means around their 10% and 90% points. Its count includes its share of the bonds, so a formally empty shell has one too.", "What a shell has below the lowest energy that is counted, as in the 2s bands of N, O and F, is left out, so its count can be short.", "Energies are from the valence-band top, and states are counted down to −12 eV. A shell may have gaps between its marks, so its centre is a mean and needn't be a level. Weight in a distant band can pull a mark far out, and the centre too.", "The shares of the highest filled and the lowest empty state are means over any states that are degenerate with them. Those within 0.3 eV can differ, since a flatter band nearby can outweigh that state.", "The rest of the states lies in shells that aren't named, such as most elements' outer s, or in no orbital, as between the atoms. Most metals' empty p shells aren't projected on, so their neighbours' counts and shares take in part of that weight.", "The remaining notes are on the crystal's structure and ground state.", "The gap in r²SCAN is typically 20 to 30% too narrow, by our tests."], "structure": {"cell": {"a": 28.752, "b": 3.8, "c": 17.712, "beta": 125.08}, "sites": [["Nb", "4i", 0.0203, 0, 0.3707], ["Nb", "4i", 0.0613, 0, 0.1015], ["Nb", "4i", 0.0751, 0, 0.9024], ["Nb", "4i", 0.1122, 0, 0.6332], ["Nb", "4i", 0.1548, 0, 0.3714], ["Nb", "4i", 0.2079, 0, 0.9021], ["Nb", "4i", 0.2476, 0, 0.6325], ["Nb", "4i", 0.3417, 0, 0.8994], ["O", "4i", 0.015, 0, 0.9403], ["O", "4i", 0.0246, 0, 0.7828], ["O", "4i", 0.0522, 0, 0.6481], ["O", "4i", 0.0652, 0, 0.5004], ["O", "4i", 0.0919, 0, 0.3687], ["O", "4i", 0.102, 0, 0.2238], ["O", "4i", 0.1298, 0, 0.0742], ["O", "4i", 0.1447, 0, 0.9132], ["O", "4i", 0.1689, 0, 0.7802], ["O", "4i", 0.1875, 0, 0.6371], ["O", "4i", 0.2082, 0, 0.5012], ["O", "4i", 0.23, 0, 0.3581], ["O", "4i", 0.2734, 0, 0.0615], ["O", "4i", 0.2855, 0, 0.9148], ["O", "4i", 0.3041, 0, 0.7764], ["O", "4i", 0.3311, 0, 0.6404], ["O", "4i", 0.3764, 0, 0.3557], ["O", "4i", 0.4114, 0, 0.0551], ["O", "4i", 0.4255, 0, 0.9113], ["O", "4i", 0.4808, 0, 0.6472]], "relaxed_in": "r²SCAN", "starting_structure": "a calculated one from the Materials Project"}, "values": {"filled_shells": {"Nb 4d": {"electrons_per_atom": 2.5, "centre_eV": -3.87, "lower_mark_eV": -5.5, "upper_mark_eV": -2.0}, "O 2p": {"electrons_per_atom": 4.8, "centre_eV": -2.64, "lower_mark_eV": -5.0, "upper_mark_eV": -0.8}}, "shares_within_0.3_eV_of_the_valence_band_top_percent": {"O 2p": 96, "Nb 4d": 3, "the rest": 1}, "shares_within_0.3_eV_of_the_conduction_band_bottom_percent": {"Nb 4d": 94, "O 2p": 5, "the rest": 1}, "shares_of_the_highest_filled_state_percent": {"O 2p": 96, "Nb 4d": 3, "the rest": 1}, "shares_of_the_lowest_empty_state_percent": {"Nb 4d": 97, "O 2p": 2}}, "ground_state": {"method": "r²SCAN", "program": "our DFT code", "energy_above_hull_meV_per_atom": 0, "magnetic_order": "none"}, "run_times": {"this_property": ["Our DFT code, r²SCAN single point with density of states (56 atoms, 7×7×7 k-mesh, 15×15×15 k-mesh for the density of states): 29 min on 16 vCPUs (AMD EPYC)."]}}